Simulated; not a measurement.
{"film": "IrAl", "face": "IrAl(110)", "precursor": "Ir(acac)(CO)2", "co_reactants": ["Al(N(CH3)2)3", "H2"], "abbreviations": {"Hacac": "acetylacetone (enol), C5H8O2", "acac": "acetylacetonate, C5H7O2"}, "about": "A calculated cycle of thermal atomic layer deposition (ALD), in growth on one face of the film itself, so it says nothing of nucleation on another material. Its values are calculated, and use a measurement only where they say so. The precursor and the process may never have been tried, and volatility wasn't calculated. * marks an adsorbed species, (g) a gas and (s) a solid. Formulas show which atoms are joined, and no multiple bonds.", "caveat": "In rev-vdW-DF2's tests of this slab with Cl, CO and an adatom, a finer k-mesh than the energies' moved an energy of adsorption by up to 0.04 eV (2.2%), a wider cell (where the site was the same) by 0.02 eV (1.0%), and more held layers by 0.08 eV (4.1%), where the percentages are of those energies' mean size.", "series": ["Thermal ALD on IrAl(110) with Al(N(CH3)2)3 and then H2, in which the metal's precursor changes", "Thermal ALD on IrAl(110) from Ir(acac)(CO)2, in which the co-reactant changes", "Thermal ALD from Ir(acac)(CO)2 and Al(N(CH3)2)3 and then H2, in which the film or its face changes"], "conditions": "Ir(acac)(CO)2 at 10 Pa for 2 s, then Al(N(CH3)2)3 at 100 Pa for 10 s, then H2 at 100 Pa for 10 s, each followed by 5 s in vacuum. Single Al(N(CH3)2)3 units are in equilibrium with larger molecules, which are taken to land as such units with no barrier.", "method": {"slab": "The slab was cut from the crystal at rev-vdW-DF2's lattice (a = 3.006 Å), and is 6.5 Å thick, with its lowest 50% of atoms held and Al and Ir outermost. In rev-vdW-DF2 it had the lowest surface energy, by only 1 to 3%, of 8 endings of 5 low-index faces that aren't polar, each in its smallest cell, at chemical potentials midway between those of the film's equilibria with its two neighbouring solids.", "dft": "Plane-wave PAW DFT in our DFT code. Each adsorbed fragment and each step was calculated alone on a slab about 11 to 14 Å wide. Learned potentials proposed poses and paths, and rev-vdW-DF2 gave the structures and the adsorbates' harmonic vibrations. r²SCAN+rVV10, optB88-vdW and RPBE are single points on those. optB88-vdW is close kin to rev-vdW-DF2, so their agreement shows little. RPBE has no dispersion, and can leave a molecule unbound on those structures, which acts as a false barrier to its landing, so its kinetics means little for bulky precursors.", "network": "The steps were listed by rule: the loss of each ligand, the scissions of small fragments, chosen transfers of H and of ligands, and the ways to volatile products. A step outside that list may be faster. A metal complex or silane that any of our cycles doses is taken only in the pose in which it lands, even where a step makes it on the face. Some have a form that is lower by 0.2 to about 2 eV, so such a step can be far too slow. A larger ligand breaks down only by the one or two routes that a rough search with the learned potential PET-MAD found easiest, and takes H in one order. That choice matters: for one Ru precursor, adding other cycles' carbon fragments cut the growth 7 to 600 times, and the precursor's own deposition thousands of times. The co-reactant by itself runs on all this cycle's steps, which depend on the precursor's ligands, so its own deposit, and whether growth counts as self-limited, can differ greatly between cycles on one face.", "rates": "Harmonic transition-state theory, on the adsorbates' own modes less a saddle's lowest, with those under 50 cm⁻¹ raised to that, and ideal gases with their full entropy. There's no tunnelling, and equivalent paths count once. Diffusion and a molecule's landing in its adsorbed state are assumed to have no barrier. An atom joins or leaves a solid, with no barrier, as a bare adatom. On a flat face a lone one usually lies well above the solid, so the last ligand may leave more easily at a real step or island. A metal atom can also do so with one of the face's O, as at a kink, and in a further run with one halogen. Either can give etching, which may or may not be real. Where DFT's layers of a compound film's own elements, or of Al or Zn, gather into islands, atoms also pass straight between those and the solids, which can speed etching as well as growth, though a step's values are a lone adatom's. Other atoms first have to leave theirs.", "simulation": "Our own mean-field rate equations, with 15 sites a nm² and nothing fitted to measurements, ran from the clean face for up to 100 cycles. Residues can go on building up for thousands, so even a growth that isn't marked as still changing may later fall, or stop. By-products never return, one with a metal, Si or B but no C or H leaves no faster than its vapour pressure in that functional allows (where it isn't also a reactant, and the calculated solids and 100 Pa of O2 can make it up; RPBE's is often many powers of ten above the others', and can give false etching), and the face keeps its structure. In a cycle, residues stay on top and block the face, and a solid that their chemical potentials favour is only noted. The precursor was also run by itself, on the steps that all its cycles on this face share, and once more with its metal's carbides, nitrides, oxides and phosphides free to grow and one atomic layer of the film within reach. Any carbon of its own can also become graphite, with no barrier, in a third such run, and in no other. In those three its own O, and its N except on a nitride, are crowded as its other fragments are. No other solid has a surface of its own, so the model can miss the growth of an oxide that ends a real window. The cycles ended sooner only where they repeated exactly, or were very slow to integrate. Any others are marked as still changing if their deposit varied by over 5% plus 0.005 atoms a nm² in the last 30, unless they swing. A swing's mean can depend on the time steps. The metal and each calculated compound of the film's two elements can grow, with no barrier to nucleation or to mixing, though a bare metal atom reaches a compound only through its pure solid, and one atomic layer of the earlier film can react in each cycle, or in the whole of a reactant's run by itself. Many windows rest on that depth. Bare foreign adatoms that are under 1e-20 a site name no solid, unless the face also holds islands of them, or bare carbon chains.", "crowding": "A fragment's binding weakens as in DFT's layers of it, or of one with the same two or more atoms other than H, and steeply beyond the densest, which a small cell can make too sharp for a large ligand. Any other, and NH3, is raised by the layer's spreading pressure times its van der Waals footprint, and if it's volatile by at most its binding. Any attraction in DFT's layers is left out, unless single atoms gather into islands. A gas with a calculated vapour pressure counts as volatile above 1e-4 Pa, a sharp switch that can itself start or stop the growth. Only this cycle's own layers lend their curves, so another cycle on this face may crowd the same fragment differently. A molecule that may lie on top of the layer takes almost no room, so one that evaporates slowly can pile up past a layer. A metal complex's saddle is raised as its reactants are, and any other by the mean of its two sides. There are no hydrogen bonds between unlike species, so NH3 and H2O are hindered too much. In 5678 of our rev-vdW-DF2 calculations of a fragment or a saddle in a layer of another, made after this rule was chosen, the mean rise was 0.52 eV, and 0.80 eV by this rule, whose mean error was 0.50 eV (77% of the rises' mean size). 40% of those layers were of O, CO, Cl or F, and 75% on pure metals. A full layer can jam, since a step's products need their whole size in it, which can give a false lack of growth. Growth can be very sensitive to those sizes: making one residue 7% smaller cut one cycle's a hundredfold, and giving fragments that differ only in H their own sizes, in place of one, moved some onsets by over 200 K, in several functionals alike. The model also assumes that H crowds only H, that bare metal atoms crowd only each other, that a co-reactant's own O, N, halogen, Si, B, Al or Zn species crowd only each other (but for O beside a halide or oxide precursor), and that all the rest crowd each other. In DFT's layers those groups do crowd each other. The assumption stands in for a real layer's defects and for reactions on top of it, so the groups' amounts can add up to more than a real face holds. One further run has a single group. Where a layer was calculated in two cells, and its lone fragment binds more strongly in the wider one than in the narrower, that gain is left out, as is any smaller repulsion."}, "checks_against_measurements": ["This model missed our pass mark against published processes (70% of each outcome right, and temperatures within 50 K, better than guessing their median and 75% in order). So did an earlier version, whose cases guided its changes. It ran at its own doses, on flat faces, and is fitted to no case, but wasn't built blind to any. Growth counted, self-limited or not, at any temperature that the paper tried, unless one foreign solid stayed favoured. The figures are rev-vdW-DF2's. Its new cases are too few for a pass. Of 6 processes that grew the metal, it grew it in 3, but all of those are just old cases with one more dose. In 6 that grew an oxide or a nitride, it grew no metal, but nothing else either. For 7 precursors, its temperatures of decomposition were a mean 219 K from the published ones (42% of the absolute temperature; +162 K with its sign), or 120 K (23%; +40 K) if their carbon can become graphite, against 85 K for guessing their median. Many of the published ones are only upper bounds, and one is disputed. On the old cases, which are no test of the changes, it grew the metal in 19 of the 24 that did (RPBE in 4, and rev-vdW-DF2 in 2 if every adsorbate crowds every other), and wrongly in 3 of the 11 that didn't. It was off by 78 K (16%; +58 K) in 18 lowest reported temperatures of growth, against 47 K for guessing, and by 267 K (50%; +255 K) in 8 of decomposition, or 126 K (24%; +37 K) with graphite, against 86 K. Temperatures outside 50 to 650 °C count as those ends, and without graphite 9 of the 15 precursors didn't decompose below 650 °C. Most of the processes that grew the metal burn the ligands of Ru, Rh or Ir, and none confirms the model's growth from a chloride, or of a silicide or an aluminide.", "Against the tabulated enthalpies of 26 whole reactions of 12 precursors (halides, carbonyls and RuO₄), for each molecule of precursor, the mean absolute error was 1.57 eV (47% of the mean size) in rev-vdW-DF2, 1.59 (47%) in r²SCAN+rVV10, 1.94 (57%) in optB88-vdW and 1.76 (52%) in RPBE. Every one was too far uphill in every method, so the methods' spread doesn't show this error. VASP repeated three of them in all but RPBE, and was a further 0.05 to 0.36 eV uphill (2% to 13% of the error). In rev-vdW-DF2, 93 differences between them of over 0.3 eV (5.1 on average) were 15% off, and 95% had the right sign. So rev-vdW-DF2 missed our pass mark (0.5 eV and 15%). For 3 that burn two precursors' ligands, the mean absolute error was 5.53 eV (8.9% of the mean size) in rev-vdW-DF2, 4.46 (7.1%) in r²SCAN+rVV10, 5.67 (9.1%) in optB88-vdW and 4.88 (7.8%) in RPBE. So rev-vdW-DF2 missed our pass mark (the same).", "Against 15 barriers of small molecules on Ru, Rh, Ir and NiAl, derived from measurements (three are those of functionals that match molecular beams, one of them RPBE), the mean absolute error was 0.41 eV (46% of the mean size) in rev-vdW-DF2, 0.50 (55%) in r²SCAN+rVV10, 0.35 (39%) in optB88-vdW and 0.16 (18%) in RPBE. On average rev-vdW-DF2 put the 7 from the gas 0.56 eV (77%) too low, the 5 splittings on the surface 0.29 eV (31%) too low and the 3 recombinations 0.28 eV (22%) too high. In rev-vdW-DF2, 29 differences between them of over 0.2 eV (0.87 on average) were 58% off, and 86% had the right sign. So rev-vdW-DF2 missed our pass mark (0.2 eV and 25%, with differences under 50% off and 85% right in sign). RPBE met it. Trends between faces are barely tested. No measured case had a halogen, a precursor or a large ligand, or was on Mo or a silicide.", "Against 9 binding energies of H, O and small molecules on Ru, Rh and Ir, derived from measurements, the mean absolute error was 0.33 eV (29% of the mean size) in rev-vdW-DF2, 0.49 (43%) in r²SCAN+rVV10, 0.33 (29%) in optB88-vdW and 0.29 (25%) in RPBE. In rev-vdW-DF2, all of them were too strong. RPBE's error is mostly that of NH₃ and two alkanes, which it binds too weakly or not at all. In rev-vdW-DF2, 7 differences between them of over 0.2 eV (0.61 on average) were 25% off, and 100% had the right sign. So rev-vdW-DF2 missed our pass mark (0.2 eV and 25%, with differences under 50% off and 85% right in sign). Trends between faces are barely tested. No measured case had a halogen, a precursor or a large ligand, or was on Mo or a compound."], "this_network": {"fragments": 103, "steps": {"with a saddle": 155, "with an estimated top": 2, "left out for want of a value": 1}, "layers": 20, "left_out": ["AlH2(acac)* → AlH2* + acac*"]}, "how_steps_are_given": "Each functional's list is the reaction energy and the barrier (electronic, in eV), and log10 of the rate constant per second at 200, 300 and 400 °C. All are for the bare face, and count from reactants that lie apart, so crowding changes them. A rate is the constant times each reactant's coverage, and a landing's is for one site at its dose's pressure. The bonds and the prefactor are rev-vdW-DF2's, and the prefactor goes with the electronic barrier at 300 °C. The lists of fastest steps rank only scissions, chosen transfers and desorption, and not additions or most other reverse steps, which may be faster.", "cycle": {"simulation": "rev-vdW-DF2's at 350 °C", "outcome": "self-limited growth", "its last cycle's balance for each Ir atom, to two figures, without traces but with side reactions, which an endless supply of gas can make huge": "Ir(acac)(CO)2(g) + 0.76 [Al(N(CH3)2)3]2(g) + 0.48 Al(N(CH3)2)3(g) → 0.018 IrAl3(s) + 0.98 IrAl(s) + 0.95 Al(N(CH3)2)2(acac)(g) + 0.9 HN(CH3)2(g) + 2.5 CH3NCH2(g) + 0.66 HCN(g) + 2 CO(g) + 1.1 H2(g) + 0.67 CH4(g) + 0.089 H2O(g)", "route": "One closed route along that cycle's net flows, for one unit of IrAl. Others run beside it, so its net reaction needn't be the balance. On balance this route takes up no H2.", "net": {"reaction": "Ir(acac)(CO)2(g) + [Al(N(CH3)2)3]2(g) → IrAl(s) + Al(N(CH3)2)2(acac)(g) + 2 HN(CH3)2(g) + 2 CH3NCH2(g) + 2 CO(g)", "electronic energy, and free energy at 200, 300 and 400 °C with each gas at 1 bar, in eV": {"rev-vdW-DF2": [2.66, -1.63, -2.45, -3.26], "r²SCAN+rVV10": [2.87, -1.43, -2.24, -3.05], "optB88-vdW": [3.01, -1.28, -2.1, -2.91], "RPBE": [-3.24, -4.05, -4.86]}, "by_other_methods": {"about": "Enthalpy at 298 K, partly from measurement. The gases and the solid's free atoms are in each method, in Gaussians, with rev-vdW-DF2's vibrations. The atoms condense by their elements' measured enthalpies of sublimation (CRC Handbook, 2000), and a compound forms from its elements in rev-vdW-DF2. It has no spin–orbit coupling, whose lowering of a heavy atom would put deposition further downhill. No rate or simulation uses it. Against the tabulated enthalpies of 12 reductions of gaseous halides and oxides by H₂, the mean absolute error was 0.46 eV (20% of the mean size) in ωB97M-V, 0.55 (23%) in ωB97M(2) and 0.35 (15%) in CCSD(T). So ωB97M-V missed our pass mark (0.5 eV and 15%). On the 26 reactions by which the slabs' methods were checked, the mean absolute error was 0.72 eV (21% of the mean size) in ωB97M-V, 0.85 (25%) in ωB97M(2) and 0.32 (9.4%) in CCSD(T). On the 3 that burn ligands, the mean absolute error was 1.68 eV (2.7% of the mean size) in ωB97M-V, 1.68 (2.7%) in ωB97M(2) and 0.32 (2.1%) in CCSD(T) (on the 1 that gave a value). No scored case had Rh or Ir.", "enthalpy_at_25_°C_eV": {"ωB97M-V": 2.2, "ωB97M(2)": 2.92}}}, "doses": [{"dose": "Ir(acac)(CO)2", "sum": "Ir(acac)(CO)2(g) + 2 Al* → IrAl(s) + Al(acac)* + 2 CO(g)", "steps": [{"step": "Ir(acac)(CO)2(g) → Ir(acac)(CO)2*", "rev-vdW-DF2": [-2.72, 0.0, 3.6, 3.6, 3.6], "r²SCAN+rVV10": [-3.15, 0.0, 3.6, 3.6, 3.6], "optB88-vdW": [-2.68, 0.0, 3.6, 3.6, 3.6], "RPBE": [-0.92, 0.0, 3.6, 3.6, 3.6]}, {"step": "Ir(acac)(CO)2* → Ir(acac)(CO)* + CO*", "rev-vdW-DF2": [-0.54, 0.53, 7.5, 8.5, 9.2], "r²SCAN+rVV10": [-0.71, 0.53, 7.5, 8.5, 9.2], "optB88-vdW": [-0.46, 0.49, 7.9, 8.8, 9.5], "RPBE": [-0.02, 0.42, 8.6, 9.4, 10.0], "bonds_at_the_saddle": "Ir–C 3.19 Å", "log10_prefactor": 13.1}, {"step": "Ir(acac)(CO)* → Ir(CO)* + acac*", "rev-vdW-DF2": [0.06, 0.86, 5.6, 7.2, 8.3], "r²SCAN+rVV10": [0.21, 1.08, 3.3, 5.3, 6.7], "optB88-vdW": [-0.01, 0.71, 7.3, 8.6, 9.5], "RPBE": [-0.08, 0.28, 11.8, 12.3, 12.7], "bonds_at_the_saddle": "Ir–O 3.54 Å", "log10_prefactor": 14.8}, {"step": "Ir(CO)* → Ir* + CO*", "rev-vdW-DF2": [0.16, 0.66, 5.6, 6.8, 7.7], "r²SCAN+rVV10": [0.14, 0.62, 6.0, 7.2, 8.0], "optB88-vdW": [0.18, 0.73, 4.9, 6.2, 7.2], "RPBE": [0.21, 0.85, 3.6, 5.1, 6.2], "bonds_at_the_saddle": "Ir–C 2.38 Å", "log10_prefactor": 12.6}, {"step": "CO* → CO(g)", "times": "2", "rev-vdW-DF2": [2.19, 2.19, -6.7, -2.8, -0.1], "r²SCAN+rVV10": [2.42, 2.42, -9.0, -4.7, -1.7], "optB88-vdW": [2.11, 2.11, -5.8, -2.0, 0.6], "RPBE": [1.85, 1.85, -3.1, 0.2, 2.5], "log10_prefactor": 16.5}, {"step": "Ir* → Ir(s)", "reaction_energy_eV": {"rev-vdW-DF2": -1.71, "r²SCAN+rVV10": -1.82, "optB88-vdW": -1.55, "RPBE": -1.53}}, {"step": "Al* + acac* → Al(acac)*", "rev-vdW-DF2": [-1.41, 3.2, 5.1, 6.5], "r²SCAN+rVV10": [-1.5, 1.2, 1.6, 3.9, 5.4], "optB88-vdW": [-1.55, 0.95, 4.2, 6.0, 7.3], "RPBE": [-2.44, 0.68, 7.1, 8.4, 9.3], "bonds_at_the_saddle": "Al–O 3.12 Å", "log10_prefactor": 14.4}, {"step": "1/3 Ir(s) + Al* → 1/3 IrAl3(s)", "times": "3", "reaction_energy_eV": {"rev-vdW-DF2": 0.01, "r²SCAN+rVV10": -0.05, "optB88-vdW": 0.0, "RPBE": -0.2}}, {"step": "1/2 IrAl3(s) → 1/2 IrAl(s) + Al*", "times": "2", "reaction_energy_eV": {"rev-vdW-DF2": -0.5, "r²SCAN+rVV10": -0.49, "optB88-vdW": -0.49, "RPBE": -0.29}}]}, {"dose": "Al(N(CH3)2)3", "sum": "[Al(N(CH3)2)3]2(g) + Al(acac)* → Al(N(CH3)2)2(acac)(g) + 2 Al(N(CH3)2)* + 2 CH3NCH2(g) + H2(g)", "steps": [{"step": "[Al(N(CH3)2)3]2(g) → 2 Al(N(CH3)2)3*", "rev-vdW-DF2": [-4.04, 0.0, 4.7, 4.6, 4.3], "r²SCAN+rVV10": [-4.25, 0.0, 4.7, 4.6, 4.5], "optB88-vdW": [-4.25, 0.0, 4.7, 4.6, 4.5], "RPBE": [-1.35, 0.0, -0.3, -1.7, -2.7]}, {"step": "Al(N(CH3)2)3* → Al(N(CH3)2)2* + N(CH3)2*", "times": "2", "rev-vdW-DF2": [-0.18, 0.78, 3.8, 5.2, 6.2], "r²SCAN+rVV10": [-0.28, 0.6, 5.7, 6.9, 7.6], "optB88-vdW": [-0.03, 0.97, 1.8, 3.6, 4.9], "RPBE": [-0.06, 0.95, 1.9, 3.7, 5.0], "bonds_at_the_saddle": "Al–N 2.47 Å", "log10_prefactor": 12.1}, {"step": "Al(N(CH3)2)2* → Al(N(CH3)2)* + N(CH3)2*", "times": "2", "rev-vdW-DF2": [0.54, 0.99, 3.8, 5.6, 6.9], "r²SCAN+rVV10": [0.43, 0.93, 4.5, 6.2, 7.3], "optB88-vdW": [0.66, 1.06, 3.1, 5.0, 6.4], "RPBE": [0.31, 0.82, 5.7, 7.1, 8.2], "bonds_at_the_saddle": "Al–N 2.62 Å", "log10_prefactor": 14.3}, {"step": "Al(acac)* + N(CH3)2* → Al(N(CH3)2)(acac)*", "rev-vdW-DF2": [-0.51, 0.63, 5.7, 6.9, 7.7], "r²SCAN+rVV10": [-0.43, 0.7, 5.0, 6.2, 7.1], "optB88-vdW": [-0.66, 0.58, 6.3, 7.4, 8.1], "RPBE": [-0.38, 0.88, 3.1, 4.7, 5.8], "bonds_at_the_saddle": "Al–N 2.67 Å", "log10_prefactor": 12.4}, {"step": "Al(N(CH3)2)(acac)* + N(CH3)2* → Al(N(CH3)2)2(acac)*", "rev-vdW-DF2": [0.34, 1.07, 0.4, 2.2, 3.6], "r²SCAN+rVV10": [0.23, 1.08, 0.3, 2.2, 3.5], "optB88-vdW": [0.44, 1.21, -1.1, 1.0, 2.5], "RPBE": [1.12, 1.81, -7.5, -4.3, -2.0], "bonds_at_the_saddle": "Al–N 2.56 Å", "log10_prefactor": 11.7}, {"step": "Al(N(CH3)2)2(acac)* → Al(N(CH3)2)2(acac)(g)", "rev-vdW-DF2": [2.65, 2.65, -4.7, 0.1, 3.5], "r²SCAN+rVV10": [3.13, 3.13, -9.7, -4.0, 0.0], "optB88-vdW": [2.64, 2.64, -4.6, 0.3, 3.6], "RPBE": [-0.25, 0.0, 13.0, 13.1, 13.1], "log10_prefactor": 23.5}, {"step": "N(CH3)2* → CH3NCH2* + H*", "times": "2", "rev-vdW-DF2": [-0.54, 0.39, 9.7, 10.3, 10.7], "r²SCAN+rVV10": [-0.62, 0.3, 10.6, 11.0, 11.3], "optB88-vdW": [-0.45, 0.51, 8.4, 9.2, 9.8], "RPBE": [-0.44, 0.48, 8.8, 9.5, 10.0], "bonds_at_the_saddle": "C–H 1.42 Å", "log10_prefactor": 13.7}, {"step": "CH3NCH2* → CH3NCH2(g)", "times": "2", "rev-vdW-DF2": [1.66, 1.66, 1.4, 4.3, 6.3], "r²SCAN+rVV10": [1.86, 1.86, -0.7, 2.5, 4.8], "optB88-vdW": [1.61, 1.61, 1.9, 4.7, 6.7], "RPBE": [0.65, 0.65, 12.2, 13.1, 13.1], "log10_prefactor": 18.9}, {"step": "2 H* → H2*, with no saddle by assumption", "note": "Many starts of H2* fell apart as they relaxed on the learned potential PET-MAD, so the simulation lets it split and rejoin with no saddle, beside any path that has one. DFT didn't test that.", "reaction_energy_eV": {"rev-vdW-DF2": 1.2, "r²SCAN+rVV10": 1.43, "optB88-vdW": 1.09, "RPBE": 1.04}}, {"step": "H2* → H2(g)", "rev-vdW-DF2": [0.04, 0.04, 11.7, 11.6, 11.5], "r²SCAN+rVV10": [0.04, 0.04, 11.7, 11.6, 11.5], "optB88-vdW": [0.06, 0.06, 11.5, 11.5, 11.4], "RPBE": [-0.01, 0.0, 12.2, 12.0, 11.9], "log10_prefactor": 11.9}]}, {"dose": "H2", "sum": "2 Al(N(CH3)2)* + H2(g) → 2 Al* + 2 HN(CH3)2(g)", "steps": [{"step": "H2(g) → H2*", "rev-vdW-DF2": [-0.04, 0.0, 5.8, 5.7, 5.7], "r²SCAN+rVV10": [-0.04, 0.0, 5.8, 5.7, 5.7], "optB88-vdW": [-0.06, 0.0, 5.8, 5.7, 5.7], "RPBE": [0.01, 0.01, 5.8, 5.7, 5.7]}, {"step": "H2* → 2 H*, with no saddle by assumption", "note": "Many starts of H2* fell apart as they relaxed on the learned potential PET-MAD, so the simulation lets it split and rejoin with no saddle, beside any path that has one. DFT didn't test that.", "reaction_energy_eV": {"rev-vdW-DF2": -1.2, "r²SCAN+rVV10": -1.43, "optB88-vdW": -1.09, "RPBE": -1.04}}, {"step": "Al(N(CH3)2)* + H* → Al* + HN(CH3)2*", "times": "2", "note": "Its top is the highest of several saddles.", "rev-vdW-DF2": [0.81, 1.24, -3.0, -0.5, 1.3], "r²SCAN+rVV10": [0.97, 1.45, -5.2, -2.3, -0.3], "optB88-vdW": [0.78, 1.25, -3.1, -0.5, 1.2], "RPBE": [1.15, 1.55, -6.3, -3.2, -1.0], "bonds_at_the_saddle": "Al–N 2.95 Å, N–H 1.03 Å", "log10_prefactor": 10.5}, {"step": "HN(CH3)2* → HN(CH3)2(g)", "times": "2", "rev-vdW-DF2": [1.19, 1.19, 5.1, 7.1, 8.5], "r²SCAN+rVV10": [1.29, 1.29, 4.1, 6.2, 7.7], "optB88-vdW": [1.26, 1.26, 4.4, 6.5, 7.9], "RPBE": [0.46, 0.46, 12.9, 13.1, 13.1], "log10_prefactor": 17.6}]}]}, "competing_reactions": {"fastest_steps_of_each_reactant_and_ligand": {"Ir(acac)(CO)2*": [{"step": "Ir(acac)(CO)2* → Ir(acac)(CO)* + CO*", "values": "as above"}, {"step": "Ir(acac)(CO)2* → Ir(CH3C(O)CHC(CH2)O)(CO)2* + H*", "rev-vdW-DF2": [-0.55, 0.75, 5.4, 6.5, 7.2], "r²SCAN+rVV10": [-0.6, 0.77, 5.2, 6.3, 7.1], "optB88-vdW": [-0.47, 0.84, 4.5, 5.7, 6.6], "RPBE": [0.13, 1.39, -1.4, 0.8, 2.4], "bonds_at_the_saddle": "C–H 1.51 Å", "log10_prefactor": 13.1}, {"step": "Ir(acac)(CO)2* → Ir(CO)2* + acac*", "note": "Its top is the highest of several saddles.", "rev-vdW-DF2": [-0.51, 0.95, 1.7, 3.4, 4.6], "r²SCAN+rVV10": [-0.5, 1.06, 0.6, 2.5, 3.8], "optB88-vdW": [-0.51, 0.9, 2.3, 3.9, 5.0], "RPBE": [-0.12, 1.48, -4.0, -1.3, 0.6], "bonds_at_the_saddle": "Ir–O 2.10 Å", "log10_prefactor": 11.8}, {"step": "Ir(acac)(CO)2* → Ir(acac)(CO)2(g)", "rev-vdW-DF2": [2.72, 2.72, -9.5, -4.6, -1.1], "r²SCAN+rVV10": [3.15, 3.15, -14.1, -8.4, -4.4], "optB88-vdW": [2.68, 2.68, -9.1, -4.2, -0.8], "RPBE": [0.92, 0.92, 9.6, 11.2, 12.3], "log10_prefactor": 19.3}], "Al(N(CH3)2)3*": [{"step": "Al(N(CH3)2)3* → Al(N(CH3)2)2* + N(CH3)2*", "values": "as above"}, {"step": "Al(N(CH3)2)3* → Al(N(CH3)2)3(g)", "rev-vdW-DF2": [2.97, 2.97, -11.6, -6.3, -2.5], "r²SCAN+rVV10": [3.18, 3.18, -13.9, -8.1, -4.1], "optB88-vdW": [3.14, 3.14, -13.5, -7.8, -3.8], "RPBE": [1.1, 1.1, 8.3, 10.2, 11.5], "log10_prefactor": 19.8}], "H2*": [{"step": "H2* → 2 H*, with no saddle by assumption", "values": "as above"}, {"step": "H2* → H2(g)", "values": "as above"}, {"step": "H2* → 2 H*", "rev-vdW-DF2": [-1.2, 0.11, 10.2, 10.4, 10.5], "r²SCAN+rVV10": [-1.43, 0.03, 11.0, 11.0, 11.1], "optB88-vdW": [-1.09, 0.13, 10.0, 10.2, 10.3], "RPBE": [-1.04, 0.21, 9.1, 9.5, 9.8], "bonds_at_the_saddle": "H–H 0.77 Å", "log10_prefactor": 11.3}], "acac*": [{"step": "acac* → CH3CCHC(CH3)O* + O*", "rev-vdW-DF2": [-0.26, 0.33, 9.6, 10.2, 10.6], "r²SCAN+rVV10": [-0.3, 0.38, 9.1, 9.8, 10.2], "optB88-vdW": [-0.31, 0.25, 10.5, 10.9, 11.2], "RPBE": [-0.28, 0.42, 8.7, 9.4, 9.9], "bonds_at_the_saddle": "C–O 1.87 Å", "log10_prefactor": 13.1}, {"step": "acac* → CH3C(O)CHC(CH2)O* + H*", "rev-vdW-DF2": [-0.39, 0.64, 7.4, 8.4, 9.1], "r²SCAN+rVV10": [-0.47, 0.56, 8.2, 9.1, 9.7], "optB88-vdW": [-0.38, 0.67, 7.0, 8.1, 8.9], "RPBE": [-0.39, 0.62, 7.5, 8.5, 9.2], "bonds_at_the_saddle": "C–H 1.44 Å", "log10_prefactor": 14.0}], "CO*": [{"step": "CO* → CO(g)", "values": "as above"}, {"step": "CO* → C* + O*", "rev-vdW-DF2": [1.5, 2.81, -17.1, -12.0, -8.4], "r²SCAN+rVV10": [1.54, 3.0, -19.1, -13.7, -9.8], "optB88-vdW": [1.4, 2.82, -17.2, -12.1, -8.5], "RPBE": [2.09, 3.19, -21.1, -15.4, -11.3], "bonds_at_the_saddle": "C–O 1.79 Å", "log10_prefactor": 12.7}], "N(CH3)2*": [{"step": "N(CH3)2* → CH3NCH2* + H*", "values": "as above"}]}, "the_precursor_alone": {"about": "One dose and purge of the precursor on the clean face at 400 °C, in rev-vdW-DF2's simulation.", "gases_given_off_less_taken_up_per_nm2": {"H2(g)": 4.7, "CO(g)": 3.9, "Ir(acac)(CO)2(g)": -2.0, "CH3C(O)CHCCH2(g)": 0.079}, "left_on_each_nm2": {"O*": 3.8, "CHCCHCC*": 1.9, "Ir*": 0.063}, "one_of_its_routes": "Ir(acac)(CO)2(g) → Ir(s) + CHCCHCC* + 2 CO(g) + 5/2 H2(g) + 2 O*", "steps": [{"step": "Ir(acac)(CO)2(g) → Ir(acac)(CO)2*", "values": "as above"}, {"step": "Ir(acac)(CO)2* → Ir(acac)(CO)* + CO*", "values": "as above"}, {"step": "Ir(acac)(CO)* → Ir(CO)* + acac*", "values": "as above"}, {"step": "acac* → CH3CCHC(CH3)O* + O*", "values": "as above"}, {"step": "CH3CCHC(CH3)O* → CH3CCHCCH3* + O*", "rev-vdW-DF2": [-0.52, 0.48, 7.9, 8.7, 9.3], "r²SCAN+rVV10": [-0.55, 0.54, 7.2, 8.2, 8.9], "optB88-vdW": [-0.64, 0.41, 8.5, 9.3, 9.8], "RPBE": [-0.5, 0.62, 6.3, 7.4, 8.2], "bonds_at_the_saddle": "C–O 1.75 Å", "log10_prefactor": 12.9}, {"step": "CH3CCHCCH3* → CH3CCHCCH2* + H*", "rev-vdW-DF2": [0.3, 1.13, 2.0, 3.8, 5.1], "r²SCAN+rVV10": [0.23, 1.17, 1.6, 3.5, 4.8], "optB88-vdW": [0.42, 1.22, 1.0, 3.0, 4.4], "RPBE": [0.49, 1.3, 0.2, 2.3, 3.8], "bonds_at_the_saddle": "C–H 1.54 Å", "log10_prefactor": 13.7}, {"step": "CH3CCHCCH2* → CH3CCHCCH* + H*", "rev-vdW-DF2": [-0.34, 0.48, 9.0, 9.7, 10.2], "r²SCAN+rVV10": [-0.51, 0.48, 8.9, 9.6, 10.1], "optB88-vdW": [-0.25, 0.51, 8.6, 9.4, 9.9], "RPBE": [-0.24, 0.56, 8.1, 9.0, 9.6], "bonds_at_the_saddle": "C–H 1.55 Å", "log10_prefactor": 13.9}, {"step": "CH3CCHCCH* → CH2CCHCCH* + H*", "rev-vdW-DF2": [0.08, 0.88, 3.6, 5.0, 6.1], "r²SCAN+rVV10": [0.08, 0.93, 3.1, 4.6, 5.7], "optB88-vdW": [0.1, 0.94, 3.0, 4.5, 5.6], "RPBE": [0.25, 1.06, 1.7, 3.4, 4.7], "bonds_at_the_saddle": "C–H 1.52 Å", "log10_prefactor": 12.8}, {"step": "CH2CCHCCH* → CHCCHCCH* + H*", "rev-vdW-DF2": [-0.09, 0.53, 8.7, 9.4, 10.0], "r²SCAN+rVV10": [-0.15, 0.47, 9.3, 10.0, 10.5], "optB88-vdW": [0.01, 0.67, 7.2, 8.3, 9.0], "RPBE": [-0.05, 0.56, 8.4, 9.2, 9.8], "bonds_at_the_saddle": "C–H 1.48 Å", "log10_prefactor": 14.1}, {"step": "CHCCHCCH* → CHCCHCC* + H*", "rev-vdW-DF2": [0.14, 1.25, 1.5, 3.6, 5.2], "r²SCAN+rVV10": [0.01, 1.31, 1.0, 3.2, 4.8], "optB88-vdW": [0.19, 1.23, 1.8, 3.9, 5.3], "RPBE": [0.15, 1.25, 1.5, 3.6, 5.2], "bonds_at_the_saddle": "C–H 1.38 Å", "log10_prefactor": 14.7}, {"step": "Ir(CO)* → Ir* + CO*", "values": "as above"}, {"step": "CO* → CO(g)", "times": "2", "values": "as above"}, {"step": "2 H* → H2*, with no saddle by assumption", "times": "5/2", "values": "as above"}, {"step": "H2* → H2(g)", "times": "5/2", "values": "as above"}, {"step": "Ir* → Ir(s)", "values": "as above"}]}, "by_thermodynamics": {"about": "Each reactant's most favourable overall reaction by itself or with the film, whatever its rate, among the calculated solids and this network's gases, by rev-vdW-DF2's free energy at 300 °C.", "Ir(acac)(CO)2": {"reaction": "8/3 IrAl(s) + Ir(acac)(CO)2(g) → 4/3 Al2O3(s) + 11/3 Ir(s) + 21/4 C(s) + 7/4 CH4(g)", "electronic energy, and free energy at 200, 300 and 400 °C with each gas at 1 bar, in eV": {"rev-vdW-DF2": [-11.32, -10.96, -10.86, -10.76], "r²SCAN+rVV10": [-12.01, -11.65, -11.56, -11.46], "optB88-vdW": [-11.88, -11.52, -11.43, -11.33], "RPBE": [-7.73, -7.38, -7.28, -7.18]}, "agreement": "The functionals agree on the sign at 300 °C, where they differ by up to 4.28 eV, or 42% of its mean size."}, "Al(N(CH3)2)3": {"reaction": "4 IrAl(s) + [Al(N(CH3)2)3]2(g) → 6 AlN(s) + 4 Ir(s) + 3 C(s) + 9 CH4(g)", "electronic energy, and free energy at 200, 300 and 400 °C with each gas at 1 bar, in eV": {"rev-vdW-DF2": [-11.27, -16.69, -17.65, -18.59], "r²SCAN+rVV10": [-11.86, -17.29, -18.24, -19.18], "optB88-vdW": [-12.02, -17.44, -18.4, -19.34], "RPBE": [-10.54, -15.96, -16.92, -17.86]}, "agreement": "The functionals agree on the sign at 300 °C, where they differ by up to 1.48 eV, or 8% of its mean size."}, "H2": "none"}, "decomposition_in_the_gas": {"method": "Single points in Gaussian bases in our DFT code, on PBE0-D3(BJ) structures, for the single steps that a search with the learned potential OrbMol-v2 found likeliest. Saddles have transition-state theory's rates, and bonds that break without one a ceiling, from rejoining at every collision. The rates are for 10 Pa of the vapour in 100 Pa of N2, and are forward ones alone, so less is lost where the products rejoin. Surfaces, chains and routes of several steps aren't counted, and can be far faster. Against 5 measured rates of silanes' and aluminium alkyls' eliminations at high pressure, the rates were off by a mean factor of 18.1 in ωB97M-V, 19.8 in PBE0-D3(BJ) and 86.0 in r²SCAN-D4. As free-energy barriers, in ωB97M-V, 8 differences between them of over 0.2 eV (0.68 on average) were 29% off, and 100% had the right sign. So ωB97M-V missed our pass mark (tenfold, with differences under 50% off and 85% right in sign). No transition metal's rate was checked, nor the slowing at low pressure. These rates aren't in the simulation.", "Ir(acac)(CO)2": {"fastest_at_400_°C": "Ir(acac)(CO)2 → Ir(acac)(CO) + CO", "log10 of a ceiling on the calculated channels' forward rate per second at 200, 300 and 400 °C": {"ωB97M-V": [-11.7, -6.4, -2.7], "PBE0-D3(BJ)": [-14.8, -9.0, -5.0], "r²SCAN-D4": [-15.8, -9.8, -5.7], "ωB97M(2)": [-13.8, -8.1, -4.2], "CCSD(T)": [-12.9, -7.4, -3.6]}}, "Al(N(CH3)2)3": {"fastest_at_400_°C": "Al(N(CH3)2)3 → AlH(N(CH3)2)2 + CH3NCH2", "doubts": ["These are the rates of the route through single Al(N(CH3)2)3 alone, and neither the vapour's rate nor a ceiling on it: at 300 °C it's mostly oligomers, which may decompose far faster by themselves.", "Some of these results are doubtful; see the notes after them."], "log10 of the calculated channels' forward rate per second at 200, 300 and 400 °C": {"ωB97M-V": [-10.5, -5.0, -1.2], "PBE0-D3(BJ)": [-9.6, -4.3, -0.5], "r²SCAN-D4": [-8.3, -3.2, 0.4], "ωB97M(2)": [-10.5, -5.0, -1.2], "CCSD(T)": [-10.8, -5.3, -1.4]}, "notes_on_the_results": {"doubts": ["The splitting of Al2(N(CH3)2)6 isn't counted as decomposition. In ωB97M-V, under 0.1% of the formula units in 10 Pa are single Al(N(CH3)2)3 at 100 °C, and 16.8% at 400 °C. The total lacks their reactions with each other, and the oligomers' own channels."]}}, "H2": {"fastest_at_400_°C": "H2 → 2 H", "log10 of a ceiling on the calculated channels' forward rate per second at 200, 300 and 400 °C": {"ωB97M-V": [-39.8, -31.6, -25.8], "PBE0-D3(BJ)": [-38.0, -30.1, -24.5], "r²SCAN-D4": [-39.4, -31.3, -25.6], "ωB97M(2)": [-39.8, -31.6, -25.8], "CCSD(T)": [-40.2, -31.9, -26.1]}}}}, "simulated_growth": {"about": "Simulated every 25 °C. Growth is the metal's atoms a nm² in the last cycle, and counts from 0.15. It's unlimited, as in chemical vapour deposition, if it's over 30 or if a dose of the precursor by itself still deposits over a quarter as much after 200 to 1,900 s of it, on the shared steps, which lack any traps or routes that this cycle's add. That deposit may then still be changing, by tenfold or more. What one reactant deposits otherwise is named at about that share, and etching is a net loss of the metal. Such rates assume an endless supply of gas. Self-limited growth needn't be saturated, since the cycle may clear the residues that stop a reactant by itself. A window is where growth is self-limited, the metal's share of the deposit is within 9 at.% of the film's, the precursor doesn't go on depositing with its residues, and no foreign solid is named. One is named only if it's favoured at the end of every dose (in unlimited growth, of the precursor's), among the elements and the incomplete set of compounds, nearly all binary, that were calculated. The face also has to hold over one atom a nm² of each of its foreign elements, even if only in whole ligands, so a solid may be favoured within a window too. Of several, the one that gains most for each of its atoms is named, though another may be more stable. Where the cycles swing, and no solid passes that test in all of them, one that passes it in over half of them is named. Wherever growth passed those tests as self-limited, up to five cycles were also run with the precursor's dose 100 times as long, and likewise with that of any co-reactant with Al or Zn. The precursor's part of a deposit is its metal, and that co-reactant's is all the rest. Unless that part was then under 4.5 atoms a nm², or under 7.5 times the usual growth, whole runs followed with the dose 10 and 100 times as long, and one that swings gives its mean. A rise from one length to the next is steep if each usual dose's length adds over 0.15 atoms a nm², and over a quarter of the usual growth. Growth doesn't count as self-limited where that part passes 45 atoms a nm² (80 for the precursor on a metal, with a co-reactant of Si or B, or with one of Al or Zn where the precursor alone deposits under 0.15) with or after a steep rise, even if it then levels off. Where the hundredfold dose gave under 45, but over 13.5 and over 22.5 times the usual growth, a dose 1,000 times as long was run too, which counts only if its own rise is steep. All those runs start from the clean face, which a longer dose can poison sooner, so a rise can be missed. The amounts are given up to 400 °C, and not for the further runs. All four functionals put every checked deposition from a halide, a carbonyl or RuO4 too far uphill, by about half of its enthalpy's mean size, so a lack of growth, or etching, may be false even where they agree.", "doubt": "Any metal from the precursor by itself grows at this compound face's rates, though it would soon cover the face, so such growth may be false. The precursor's carbon has no sink in the model's main runs, so any that stays shuts the face, and limits the growth by assumption. A lack of deposition by the precursor alone, or a window's upper end, is therefore no sign that it's stable. In the other limit, if its carbon can also become graphite with no barrier, which may be too easy, the precursor alone still stops up to 650 °C in rev-vdW-DF2. Other residues, or fragments that don't reach bare C, can still shut the face, so that is no sign of stability either. At 300 °C in r²SCAN+rVV10, where no growth is given, Ir starts to deposit within 200 more cycles, though perhaps not as the pure film. A functional was run so long at one temperature at most, so growth may start late at others too. At 225 to 250 and 300 °C in rev-vdW-DF2; 275, 325 and 375 °C in r²SCAN+rVV10; 250 to 275 °C in optB88-vdW the cycles don't settle, but swing, and their mean is given. Such swings need the model's uniform layer, and may not be real. Whether rev-vdW-DF2 has a window rests on which adsorbates are assumed to crowd each other.", "rev-vdW-DF2": {"outcomes": {"50 to 200 °C": "no growth of IrAl, with solid Al2O3 favoured", "225 °C": "self-limited growth, with solid Al2O3 favoured", "250 °C": "no growth of IrAl, with solid C favoured", "275 °C": "no growth of IrAl, with solid Al2O3 favoured", "300 °C": "self-limited growth, with solid Al2O3 favoured", "325 to 350 °C": "self-limited growth", "375 to 425 °C": "no growth of IrAl, with solid Al2O3 favoured", "450 to 500 °C": "self-limited growth, with solid Al2O3 favoured", "525 to 575 °C": "self-limited growth, off the film's composition, with solid Al2O3 favoured", "600 °C": "self-limited growth, off the film's composition, with solid C favoured", "625 to 650 °C": "self-limited growth, off the film's composition; a dose converts or removes nearly all of the main solid within reach, so the amounts may depend on that assumed depth"}, "°C": [100, 150, 200, 250, 300, 350, 400], "Ir in a cycle": [0.029, 0.013, 0.017, 0.12, 0.26, 2.7, 0.068], "Al in a cycle": [0.029, 0.0081, 0, 0.16, 0.26, 2.8, 0.068], "Ir from the precursor alone, with no sink for its carbon": [0.0086, 0, 0, 0, 0, 0, 0], "Ir from the precursor alone, if its residues can form solids, and its carbon graphite, with no barrier": [0.0086, 0, 0, 0, 0, 0, 0], "still_changing_in_the_last_cycle": "100 and 150 to 175 °C", "earlier_cycles_that_did_grow_where_the_last_doesn't,_if_ten_or_more": {"175 °C": 12, "200 °C": 42}, "where_the_layer_swings_from_cycle_to_cycle_so_that_the_last_ones'_mean_is_given": "225 to 250 and 300 °C", "C left in broken ligands by its first dose": [6.8, 6.9, 10, 9.8, 9.3, 9.3, 9.4], "at_200_°C_where_the_cycles_give_no_growth": {"left_on_each_nm2": {"CHCCHCC*": 2.7, "Al(acac)*": 2.7, "O*": 0.59, "CH2C(O)CHCCH*": 0.47}, "most_limiting_step": "OH* + H* → H2O*, in the dose and purge of H2. Its barrier on the bare face is 1.09 eV. Made ten times faster both ways, it raises the growth a few cycles later from 0.017 to 0.043, the most of 24 tried that pile up no residue. Over the last 20 of 200 more cycles the mean growth is 0.045 with that haste, and 0.017 without."}}, "r²SCAN+rVV10": {"outcomes": {"50 to 300 °C": "no growth of IrAl, with solid Al2O3 favoured", "325 °C": "self-limited growth, with solid Al2O3 favoured", "350 to 450 °C": "no growth of IrAl, with solid Al2O3 favoured", "475 to 575 °C": "self-limited growth, with solid Al2O3 favoured", "600 °C": "self-limited growth, off the film's composition, with solid Al2O3 favoured", "625 to 650 °C": "self-limited growth, off the film's composition"}, "°C": [100, 150, 200, 250, 300, 350, 400], "Ir in a cycle": [0, 0.039, 0.0069, 0.014, 0.091, 0.13, 0.08], "Al in a cycle": [0, 0.039, 0, 0, 0.056, 0.13, 0.08], "Ir from the precursor alone, with no sink for its carbon": [0, 0, 0, 0, 0, 0, 0], "Ir from the precursor alone, if its residues can form solids, and its carbon graphite, with no barrier": [0, 0, 0, 0, 0, 0, 0], "still_changing_in_the_last_cycle": "125 to 175 and 300 °C", "earlier_cycles_that_did_grow_where_the_last_doesn't,_if_ten_or_more": {"200 °C": 23, "225 °C": 15, "300 °C": 23, "350 °C": 16}, "where_the_layer_swings_from_cycle_to_cycle_so_that_the_last_ones'_mean_is_given": "275, 325 and 375 °C", "C left in broken ligands by its first dose": [8.2, 8.1, 9.2, 11, 11, 11, 10], "at_300_°C_where_the_cycles_give_no_growth": {"left_on_each_nm2": {"CHCCHCC*": 3.2, "Al(acac)*": 2.6, "O*": 0.52, "H*": 0.1}, "Ir in a cycle, as the mean of the last 20 of 200 more": 0.23}}, "optB88-vdW": {"outcomes": {"50 to 150 °C": "no growth of IrAl, with solid Al2O3 favoured", "175 to 200 °C": "self-limited growth, off the film's composition, with solid Al2O3 favoured", "225 to 475 °C": "self-limited growth, with solid Al2O3 favoured", "500 °C": "self-limited growth, off the film's composition", "525 to 550 °C": "growth, off the film's composition; the deposit rises steeply with a longer dose of Al(N(CH3)2)3, to several layers", "575 to 600 °C": "growth, off the film's composition, with solid C favoured; the deposit rises steeply with a longer dose of Al(N(CH3)2)3, to several layers", "625 °C": "growth, with solid Al2O3 favoured; the co-reactant by itself, from the clean face, goes on depositing its own metal", "650 °C": "growth, off the film's composition; a dose converts or removes nearly all of the main solid within reach, so the amounts may depend on that assumed depth; the co-reactant by itself, from the clean face, goes on depositing its own metal"}, "°C": [100, 150, 200, 250, 300, 350, 400], "Ir in a cycle": [0.032, 0.12, 0.36, 1.6, 2.7, 0.41, 0.71], "Al in a cycle": [0, 0, 0.13, 1.6, 2.7, 0.41, 0.71], "Ir from the precursor alone, with no sink for its carbon": [0.0085, 0, 0, 0, 0, 0, 0], "Ir from the precursor alone, if its residues can form solids, and its carbon graphite, with no barrier": [0.0085, 0, 0, 0, 0, 0, 0], "still_changing_in_the_last_cycle": "125 °C", "where_the_layer_swings_from_cycle_to_cycle_so_that_the_last_ones'_mean_is_given": "250 to 275, 350 to 375 and 450 to 475 °C", "C left in broken ligands by its first dose": [6.2, 6.8, 10, 9.9, 9.7, 9.7, 9.6], "at_150_°C_where_the_cycles_give_no_growth": {"left_on_each_nm2": {"O*": 5.4, "Al(N(CH3)2)*": 3.0, "CH3C(O)CHCCH*": 0.61, "CN*": 0.52}, "most_limiting_step": "CO* → CO(g), in the dose and purge of Ir(acac)(CO)2. Its barrier on the bare face is 2.11 eV. Made ten times faster both ways, it raises the growth a few cycles later from 0.12 to 0.23, the most of 23 tried that pile up no residue. Over the last 20 of 200 more cycles the mean growth is 0.21 with that haste, and 0.11 without."}}, "RPBE": {"outcomes": {"50 to 200 °C": "no growth of IrAl, with solid Al2O3 favoured", "225 to 300 °C": "self-limited growth, off the film's composition, with solid Al2O3 favoured", "325 to 550 °C": "self-limited growth, off the film's composition", "575 to 600 °C": "self-limited growth", "625 °C": "unlimited growth, with solid Al2O3 favoured", "650 °C": "growth; the deposit rises steeply with a longer dose of Ir(acac)(CO)2, to several layers"}, "°C": [100, 150, 200, 250, 300, 350, 400], "Ir in a cycle": [0, 0.0077, 0.12, 0.71, 1.6, 2.1, 2.4], "Al in a cycle": [0, 0, 0, 0, 0.011, 0.085, 0.37], "Ir from the precursor alone, with no sink for its carbon": [0.011, 0.0068, 0, 0, 0, 0, 0], "Ir from the precursor alone, if its residues can form solids, and its carbon graphite, with no barrier": [0.011, 0.0068, 0, 0, 0, 0, 0], "earlier_cycles_that_did_grow_where_the_last_doesn't,_if_ten_or_more": {"200 °C": 11}, "C left in broken ligands by its first dose": [5.9, 4.7, 5.3, 8.8, 9.1, 8.8, 7.6], "at_200_°C_where_the_cycles_give_no_growth": {"left_on_each_nm2": {"O*": 7.1, "Al(N(CH3)2)*": 3.4}, "most_limiting_step": "H* + O* → OH*, in the dose and purge of H2. Its barrier on the bare face is 1.26 eV. Made ten times faster both ways, it raises the growth a few cycles later from 0.12 to 0.2, the most of 22 tried that pile up no residue. Over the last 20 of 200 more cycles the mean growth is 0.21 with that haste, and 0.12 without."}}, "rev-vdW-DF2, if every adsorbate crowds every other": {"50 to 225 °C": "no growth of IrAl, with solid Al2O3 favoured", "250 to 300 °C": "self-limited growth, off the film's composition, with solid Al2O3 favoured", "325 to 450 °C": "self-limited growth, off the film's composition", "475 to 500 °C": "self-limited growth, off the film's composition, with solid C favoured", "525 °C": "self-limited growth", "550 to 600 °C": "self-limited growth, with solid C favoured", "625 °C": "self-limited growth; a dose converts or removes nearly all of the main solid within reach, so the amounts may depend on that assumed depth", "650 °C": "self-limited growth"}}, "one_simulated_cycle": {"about": "Cycle 25 of rev-vdW-DF2's simulation at 350 °C, on each nm². Only the largest amounts are given.", "doses": [{"dose": "Ir(acac)(CO)2", "gases_given_off_less_taken_up": {"CO(g)": 5.4, "Ir(acac)(CO)2(g)": -2.7, "H2(g)": 0.73}, "left_after_its_purge": {"CHCCHCC*": 3.5, "Al(acac)*": 2.6, "O*": 0.29}, "change_in_solids": {"IrAl(s)": 2.9, "IrAl3(s)": -0.13}}, {"dose": "Al(N(CH3)2)3", "gases_given_off_less_taken_up": {"CH3NCH2(g)": 6.5, "H2(g)": 3.2, "Al(N(CH3)2)2(acac)(g)": 2.6, "[Al(N(CH3)2)3]2(g)": -2.0, "Al(N(CH3)2)3(g)": -1.3, "HN(CH3)2(g)": 0.12}, "left_after_its_purge": {"Al(N(CH3)2)*": 4.5, "CHCCHCC*": 3.5, "Al*": 0.92, "O*": 0.29}, "change_in_solids": {}}, {"dose": "H2", "gases_given_off_less_taken_up": {"HN(CH3)2(g)": 2.3, "CH4(g)": 1.8, "HCN(g)": 1.8, "H2(g)": -1.0, "CH3NCH2(g)": 0.37, "H2O(g)": 0.24, "CH3CHCHCCH(g)": 0.11}, "left_after_its_purge": {"Al*": 4.0, "CHCCHCC*": 3.3, "AlH*": 0.86}, "change_in_solids": {"IrAl(s)": -0.22, "IrAl3(s)": 0.18, "Ir2Al9(s)": 0.024}}]}, "simulated_window_up_to_400_°C": {"rev-vdW-DF2": "325 to 350 °C", "r²SCAN+rVV10": "none", "optB88-vdW": "none", "RPBE": "none", "agreement": "The functionals disagree on whether there is one.", "rev-vdW-DF2, if every adsorbate crowds every other": "none", "rev-vdW-DF2, if the steps whose tops weren't found have no barrier": "325 to 350 °C", "what the precursor's own deposition leaves of each window if its carbon can also become graphite with no barrier": {"rev-vdW-DF2": "325 to 350 °C"}, "caveat": "Within rev-vdW-DF2's window, a long dose of the precursor by itself favours solid Al2O3. It might go on decomposing on that solid, which the model can't show, so a real window may end far lower.", "solids_within_a_cycle": "At 350 °C rev-vdW-DF2 favours solid C after Ir(acac)(CO)2, by 1.04 eV an atom; and C after Al(N(CH3)2)3, by 1.20 eV an atom. The model keeps such atoms on top, for another dose to remove, so a real film may be less pure, or that solid.", "self-limited growth, without the window's other conditions": {"rev-vdW-DF2": "225 and 300 to 350 °C", "r²SCAN+rVV10": "325 °C", "optB88-vdW": "175 to 400 °C", "RPBE": "225 to 400 °C"}}}